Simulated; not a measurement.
{"series": "Core levels after adsorption of WCl6 on hydroxylated amorphous oxides", "what_changes": "the oxide", "about": "These values are gathered from the members' own records, and the series may have further members that aren't given here. A pair of members is compared in the methods that have both. The methods disagree on it if two put it in opposite orders, each by more than any stated margin, and it's otherwise too close to tell if one is within that margin. Signs are counted likewise. A percentage is null where the mean size is within the margin. Agreement between methods doesn't show that they're right.", "quantities": [{"quantity": "W 4f7/2 binding energy from the clean face's vacuum level, in eV", "methods_and_checks": ["Plane-wave PAW DFT in VASP 6.6.1, as the difference of total energies with and without a core hole, corrected on a surface for the hole's periodic images. Each functional takes the same structure, which r²SCAN+rVV10 in our DFT code relaxed, mostly from a learned potential's proposal. Each element's binding energies are tied to one measured line, so the functionals' agreement on their size shows little, and it's their changes between members that test them. The runs have a frozen core, and on our test molecules r²SCAN's 2p shifts of Al, Si, P and S were on average 6 to 7% larger than all-electron PySCF's, by up to 0.6 eV, and some metals' were off by as large a share or more. A small shift whose initial- and final-state parts nearly cancel can be off by a larger one. A member with unlike atoms of an element gives the sort that its note names. Unless the quantity names an element, that atom can be of another element from one member to the next, as the one that binds comes first. Outside metals each face has its own zero, its vacuum level, so a change of binding energy between faces includes that of their potentials, and spectra wouldn't show it as it stands. Members can differ in their site and coverage, and their own records have the known errors."], "members": [{"member": "amorphous SiO₂ with 4.1 OH per nm²", "note": "4f7/2 of W in WCl6 (which has no bond to the surface), bonded to 6 Cl; its own record has a doubt; its sort is unchecked against measurements. Its energy was slow to settle, probably as electrons drifted into a level that the hole pulls down, so every functional's value may include some or all of that transfer.", "HSE06": 43.03, "PBEsol": 41.99}, {"member": "amorphous HfO₂ with 6.7 OH per nm²", "note": "4f7/2 of W in WCl6, bonded to 6 Cl, and to O of the surface; its own record has a doubt; its sort is unchecked against measurements. Its energy was slow to settle, probably as electrons drifted into a level that the hole pulls down, so every functional's value may include some or all of that transfer.", "r²SCAN": 40.03, "HSE06": 40.34, "PBEsol": 39.53}]}, {"quantity": "shift from free WCl6's W bonded to 6 Cl, in eV", "methods_and_checks": ["Plane-wave PAW DFT in VASP 6.6.1, as the difference of total energies with and without a core hole, corrected on a surface for the hole's periodic images. Each functional takes the same structure, which r²SCAN+rVV10 in our DFT code relaxed, mostly from a learned potential's proposal. Each element's binding energies are tied to one measured line, so the functionals' agreement on their size shows little, and it's their changes between members that test them. The runs have a frozen core, and on our test molecules r²SCAN's 2p shifts of Al, Si, P and S were on average 6 to 7% larger than all-electron PySCF's, by up to 0.6 eV, and some metals' were off by as large a share or more. A small shift whose initial- and final-state parts nearly cancel can be off by a larger one. A member with unlike atoms of an element gives the sort that its note names. Unless the quantity names an element, that atom can be of another element from one member to the next, as the one that binds comes first. Outside metals each face has its own zero, its vacuum level, so a change of binding energy between faces includes that of their potentials, and spectra wouldn't show it as it stands. Members can differ in their site and coverage, and their own records have the known errors."], "members": [{"member": "amorphous SiO₂ with 4.1 OH per nm²", "note": "4f7/2 of W in WCl6 (which has no bond to the surface), bonded to 6 Cl; counted from free WCl6's W bonded to 6 Cl; its own record has a doubt; its sort is unchecked against measurements. Its energy was slow to settle, probably as electrons drifted into a level that the hole pulls down, so every functional's value may include some or all of that transfer.", "HSE06": -0.51, "PBEsol": -0.63}, {"member": "amorphous HfO₂ with 6.7 OH per nm²", "note": "4f7/2 of W in WCl6, bonded to 6 Cl, and to O of the surface; counted from free WCl6's W bonded to 6 Cl; its own record has a doubt; its sort is unchecked against measurements. Its energy was slow to settle, probably as electrons drifted into a level that the hole pulls down, so every functional's value may include some or all of that transfer.", "r²SCAN": -3.13, "HSE06": -3.21, "PBEsol": -3.1}]}, {"quantity": "Cl 2p3/2 binding energy from the clean face's vacuum level, in eV", "methods_and_checks": ["Plane-wave PAW DFT in VASP 6.6.1, as the difference of total energies with and without a core hole, corrected on a surface for the hole's periodic images. Each functional takes the same structure, which r²SCAN+rVV10 in our DFT code relaxed, mostly from a learned potential's proposal. Each element's binding energies are tied to one measured line, so the functionals' agreement on their size shows little, and it's their changes between members that test them. The runs have a frozen core, and on our test molecules r²SCAN's 2p shifts of Al, Si, P and S were on average 6 to 7% larger than all-electron PySCF's, by up to 0.6 eV, and some metals' were off by as large a share or more. A small shift whose initial- and final-state parts nearly cancel can be off by a larger one. A member with unlike atoms of an element gives the sort that its note names. Unless the quantity names an element, that atom can be of another element from one member to the next, as the one that binds comes first. Outside metals each face has its own zero, its vacuum level, so a change of binding energy between faces includes that of their potentials, and spectra wouldn't show it as it stands. Members can differ in their site and coverage, and their own records have the known errors."], "members": [{"member": "amorphous SiO₂ with 4.1 OH per nm²", "note": "2p3/2 of Cl in WCl6 (which has no bond to the surface), bonded to W; its own record has a doubt; its sort is unchecked against measurements. Its energy was slow to settle, probably as electrons drifted into a level that the hole pulls down, so every functional's value may include some or all of that transfer.", "HSE06": 205.34, "PBEsol": 205.21}, {"member": "amorphous HfO₂ with 6.7 OH per nm²", "note": "2p3/2 of Cl in WCl6, bonded to W, and to Hf of the surface; its own record has a doubt; its sort is unchecked against measurements", "r²SCAN": 202.45, "HSE06": 202.49, "PBEsol": 202.5}]}, {"quantity": "shift from free WCl6's Cl bonded to W, in eV", "methods_and_checks": ["Plane-wave PAW DFT in VASP 6.6.1, as the difference of total energies with and without a core hole, corrected on a surface for the hole's periodic images. Each functional takes the same structure, which r²SCAN+rVV10 in our DFT code relaxed, mostly from a learned potential's proposal. Each element's binding energies are tied to one measured line, so the functionals' agreement on their size shows little, and it's their changes between members that test them. The runs have a frozen core, and on our test molecules r²SCAN's 2p shifts of Al, Si, P and S were on average 6 to 7% larger than all-electron PySCF's, by up to 0.6 eV, and some metals' were off by as large a share or more. A small shift whose initial- and final-state parts nearly cancel can be off by a larger one. A member with unlike atoms of an element gives the sort that its note names. Unless the quantity names an element, that atom can be of another element from one member to the next, as the one that binds comes first. Outside metals each face has its own zero, its vacuum level, so a change of binding energy between faces includes that of their potentials, and spectra wouldn't show it as it stands. Members can differ in their site and coverage, and their own records have the known errors."], "members": [{"member": "amorphous SiO₂ with 4.1 OH per nm²", "note": "2p3/2 of Cl in WCl6 (which has no bond to the surface), bonded to W; counted from free WCl6's Cl bonded to W; its own record has a doubt; its sort is unchecked against measurements. Its energy was slow to settle, probably as electrons drifted into a level that the hole pulls down, so every functional's value may include some or all of that transfer.", "HSE06": -0.39, "PBEsol": -0.47}, {"member": "amorphous HfO₂ with 6.7 OH per nm²", "note": "2p3/2 of Cl in WCl6, bonded to W, and to Hf of the surface; counted from free WCl6's Cl bonded to W; its own record has a doubt; its sort is unchecked against measurements", "r²SCAN": -3.24, "HSE06": -3.24, "PBEsol": -3.19}]}]}